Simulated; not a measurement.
{"material": "amorphous Sc₀.₆Mg₀.₄O₁.₃ on InGaSb₂", "family": "amorphous insulators on silicon, germanium and other cubic channels", "design": {"channel": "InGaSb2", "host": "Sc", "guest": "Mg", "share": 0.4, "nitrogen": 0}, "what": "one periodic stack of amorphous Sc₀.₆Mg₀.₄O₁.₃ and InGaSb₂(001), with two interfaces", "formula": "Ga24In24Mg32Sc48O116Sb40", "method": "A stack is periodic, with two abrupt interfaces on InGaSb₂(001), and has no native oxide, interlayer, hydrogen or fixed charge. Both of the channel's faces end in Ga and In. The insulator has just enough extra anions to take the electrons of the faces' cut bonds. The channel is an unstrained, ordered cell of eight atoms, and not a random alloy. The insulator was melted and quenched between the faces by the learned potential PET-MAD, with every mass set to 25 u, under restraints that keep the channel whole, its back bonds free of anions, the anions apart and the film unpolarised. Then r²SCAN relaxed it for up to about eight steps at one k-point, with the channel's inner planes held, and lined up the two sides by the potentials at their atoms. The insulator's edges are medians over 6 cells of the glass alone, which PET-MAD quenched and r²SCAN relaxed. They are from PBE0 with 1/ε∞ of exact exchange, in one snapshot of PET-MAD's zero-point and 300 K vibrations. The channel's edges are HSE06's at r²SCAN's lattice, with the valence edge raised as spin–orbit coupling raises r²SCAN's. The code is our DFT code, but for the channel's lattice and spin–orbit shift and the glass's ε∞, which are VASP's.", "check_against_measurements": {"summary": "This method failed its check, against internal photoemission from one group on 12 channels and photoemission from seven groups on silicon. Between channels, a change in the insulator's conduction edge over the channel's valence edge was 0.68 eV off (root mean square), where 0.5 was allowed and predicting no change gives 0.70. A change of insulator was 0.69 eV off for electrons, against 0.64, and 0.87 for holes, against 0.92. Without silica, both were about twice as far off as predicting no change. Against internal photoemission, the conduction edges of insulators other than silica lay 0.5 eV too low on silicon, on average, and 0.5 eV too high on germanium. Barriers for holes were 0.7 eV too high on average, and Al₂O₃'s and HfO₂'s on silicon 0.9 to 2.3 eV too high. Nine of the alloy channels weren't compared, SiGe among them. The channel's gap, which the barrier for electrons subtracts, is unchecked, as are the density, the permittivity and the bonds.", "properties": {}}, "caveats": ["The potential feels no long-range field, and it sets where the ions near the interface end up, and so the interface's dipole. Melting eight pairs again in r²SCAN moved their mean barriers by up to 0.7 eV, and the standard errors leave that out.", "A stack has a gap if r²SCAN gives it over 0.3 eV at its one k-point. The others are averaged in, and the mean is unsound if they are the majority.", "By our own rule, a cell is partly crystallised if its cations' strongest Bragg peak is over half a perfect crystal's. Glassy ones have 0.15 to 0.4 of it, and some lie between.", "The hybrid's gaps of these glasses can miss those of real films by about 2 eV either way. Silica's is 9.9 eV against a measured 8.9 (Afanas'ev and Stesmans, 2000)."], "caution": "Some of these results are doubtful; see the notes after them.", "this_stack": {"electron_barrier_ev": 3.19, "hole_barrier_ev": 2.743, "r2scan_gap_at_one_k_point_ev": 1.096}, "mean_of_all_stacks": {"electron_barrier_ev": 3.097, "hole_barrier_ev": 2.835, "percent_with_a_gap": 100.0}, "partly_crystallised": false, "strongest_bragg_peak_of_the_cations": 0.199, "mean_atom_of_the_channel_faces": {"bonds_to_insulator_anions": 2.062, "bonds_to_insulator_cations": 0.5, "bonds_along_the_face": 0.0, "share_with_under_four_bonds": 0.062}, "largest_force_left_ev_angstrom": 0.127, "quench_ps": 13.8, "structure_from_learned_potential": {"lattice_angstrom": [[12.697, 0.0, 0.0], [0.0, 12.697, 0.0], [0.0, 0.0, 34.124]], "sites_fractional": [["Ga", 0.9896, 0.9583, 0.4612], ["In", 0.2471, 0.244, 0.4686], ["Ga", 0.9917, 0.4974, 0.4672], ["In", 0.2736, 0.7655, 0.4755], ["Ga", 0.4792, 0.9813, 0.4573], ["In", 0.8147, 0.2593, 0.4732], ["Ga", 0.5522, 0.5146, 0.4616], ["In", 0.757, 0.7733, 0.4668], ["Sb", 0.1196, 0.3764, 0.4208], ["Sb", 0.3847, 0.1352, 0.4173], ["Sb", 0.1272, 0.8571, 0.4181], ["Sb", 0.3942, 0.6252, 0.4239], ["Sb", 0.6399, 0.3581, 0.4216], ["Sb", 0.8989, 0.1194, 0.4182], ["Sb", 0.6168, 0.8742, 0.4154], ["Sb", 0.8853, 0.6336, 0.4219], ["Ga", 0.0052, 0.2538, 0.3724], ["In", 0.25, 0.0021, 0.3734], ["Ga", 0.0002, 0.748, 0.372], ["In", 0.2571, 0.505, 0.3753], ["Ga", 0.5077, 0.2577, 0.3727], ["In", 0.7528, 0.0055, 0.3725], ["Ga", 0.4972, 0.7449, 0.3724], ["In", 0.7517, 0.5014, 0.3747], ["Sb", 0.1164, 0.125, 0.3256], ["Sb", 0.3836, 0.375, 0.3256], ["Sb", 0.1164, 0.625, 0.3256], ["Sb", 0.3836, 0.875, 0.3256], ["Sb", 0.6164, 0.125, 0.3256], ["Sb", 0.8836, 0.375, 0.3256], ["Sb", 0.6164, 0.625, 0.3256], ["Sb", 0.8836, 0.875, 0.3256], ["Ga", 0.0, 0.0, 0.2791], ["In", 0.25, 0.25, 0.2791], ["Ga", 0.0, 0.5, 0.2791], ["In", 0.25, 0.75, 0.2791], ["Ga", 0.5, 0.0, 0.2791], ["In", 0.75, 0.25, 0.2791], ["Ga", 0.5, 0.5, 0.2791], ["In", 0.75, 0.75, 0.2791], ["Sb", 0.1164, 0.375, 0.2326], ["Sb", 0.3836, 0.125, 0.2326], ["Sb", 0.1164, 0.875, 0.2326], ["Sb", 0.3836, 0.625, 0.2326], ["Sb", 0.6164, 0.375, 0.2326], ["Sb", 0.8836, 0.125, 0.2326], ["Sb", 0.6164, 0.875, 0.2326], ["Sb", 0.8836, 0.625, 0.2326], ["Ga", 0.0, 0.25, 0.186], ["In", 0.25, 0.0, 0.186], ["Ga", 0.0, 0.75, 0.186], ["In", 0.25, 0.5, 0.186], ["Ga", 0.5, 0.25, 0.186], ["In", 0.75, 0.0, 0.186], ["Ga", 0.5, 0.75, 0.186], ["In", 0.75, 0.5, 0.186], ["Sb", 0.1164, 0.125, 0.1395], ["Sb", 0.3836, 0.375, 0.1395], ["Sb", 0.1164, 0.625, 0.1395], ["Sb", 0.3836, 0.875, 0.1395], ["Sb", 0.6164, 0.125, 0.1395], ["Sb", 0.8836, 0.375, 0.1395], ["Sb", 0.6164, 0.625, 0.1395], ["Sb", 0.8836, 0.875, 0.1395], ["Ga", 0.9977, 0.9994, 0.0924], ["In", 0.2555, 0.2469, 0.0924], ["Ga", 0.9976, 0.4974, 0.0915], ["In", 0.2552, 0.746, 0.0916], ["Ga", 0.4943, 0.0043, 0.093], ["In", 0.7494, 0.2544, 0.0911], ["Ga", 0.4988, 0.4986, 0.0906], ["In", 0.7557, 0.7453, 0.0928], ["Sb", 0.1186, 0.3677, 0.0466], ["Sb", 0.3913, 0.13, 0.042], ["Sb", 0.114, 0.8696, 0.0476], ["Sb", 0.394, 0.6325, 0.0411], ["Sb", 0.6136, 0.3738, 0.0405], ["Sb", 0.8834, 0.1248, 0.044], ["Sb", 0.6149, 0.8752, 0.0509], ["Sb", 0.8803, 0.622, 0.0418], ["Ga", 0.0327, 0.2166, 0.9993], ["In", 0.2363, 0.0095, 0.0041], ["Ga", 0.028, 0.7259, 0.9991], ["In", 0.2384, 0.5128, 0.0034], ["Ga", 0.5356, 0.2182, 0.9892], ["In", 0.7257, 0.0116, 0.0032], ["Ga", 0.5196, 0.769, 0.9945], ["In", 0.7006, 0.5485, 0.9964], ["O", 0.2056, 0.7692, 0.8093], ["O", 0.2804, 0.667, 0.5905], ["O", 0.2291, 0.215, 0.9118], ["O", 0.3371, 0.4214, 0.5923], ["O", 0.7507, 0.46, 0.9488], ["O", 0.5864, 0.8587, 0.8755], ["Sc", 0.1249, 0.0715, 0.7793], ["O", 0.8755, 0.3634, 0.5774], ["Sc", 0.5411, 0.1368, 0.695], ["Sc", 0.9568, 0.4569, 0.7698], ["O", 0.1672, 0.585, 0.669], ["O", 0.6601, 0.894, 0.7813], ["O", 0.0222, 0.6648, 0.8641], ["Mg", 0.4469, 0.3931, 0.6313], ["O", 0.4143, 0.544, 0.8282], ["Sc", 0.5939, 0.7448, 0.759], ["Sc", 0.2746, 0.5525, 0.6284], ["O", 0.5017, 0.6384, 0.5715], ["O", 0.9958, 0.2946, 0.9557], ["O", 0.1172, 0.0487, 0.5891], ["O", 0.0059, 0.169, 0.6679], ["O", 0.3283, 0.8318, 0.7133], ["O", 0.4485, 0.8033, 0.7853], ["O", 0.6096, 0.6731, 0.9689], ["Mg", 0.5747, 0.2862, 0.8181], ["Mg", 0.895, 0.887, 0.6859], ["O", 0.5273, 0.4865, 0.5157], ["O", 0.4994, 0.2577, 0.655], ["O", 0.7256, 0.668, 0.7264], ["Sc", 0.409, 0.5187, 0.7705], ["Sc", 0.6555, 0.9669, 0.8412], ["O", 0.9349, 0.9235, 0.5807], ["O", 0.6468, 0.6228, 0.4722], ["Sc", 0.7986, 0.2226, 0.5655], ["Mg", 0.1277, 0.3539, 0.9252], ["Sc", 0.4035, 0.7629, 0.5906], ["O", 0.4826, 0.8504, 0.9503], ["Sc", 0.1451, 0.0745, 0.9219], ["O", 0.8375, 0.768, 0.804], ["O", 0.5667, 0.8381, 0.7062], ["O", 0.0283, 0.8811, 0.652], ["Mg", 0.5872, 0.3643, 0.5468], ["O", 0.9227, 0.6207, 0.6178], ["O", 0.7543, 0.4921, 0.6429], ["Sc", 0.8622, 0.6711, 0.7597], ["Sc", 0.9596, 0.279, 0.6234], ["Mg", 0.4885, 0.6655, 0.6797], ["Sc", 0.9469, 0.7793, 0.6122], ["O", 0.6877, 0.1939, 0.7012], ["Sc", 0.1821, 0.8858, 0.6918], ["O", 0.062, 0.7558, 0.5689], ["O", 0.4643, 0.7966, 0.6418], ["Mg", 0.5125, 0.9471, 0.7677], ["Mg", 0.5575, 0.4081, 0.9085], ["O", 0.9114, 0.1366, 0.5937], ["O", 0.9194, 0.5714, 0.7008], ["Sc", 0.8452, 0.1462, 0.6965], ["Sc", 0.2981, 0.7524, 0.7616], ["O", 0.4409, 0.0854, 0.9027], ["Mg", 0.4005, 0.5297, 0.5482], ["O", 0.6906, 0.7864, 0.523], ["Sc", 0.2159, 0.4047, 0.5538], ["Mg", 0.7004, 0.2166, 0.8933], ["Sc", 0.1369, 0.6296, 0.8208], ["O", 0.2466, 0.4778, 0.9431], ["O", 0.5969, 0.0903, 0.9738], ["Mg", 0.736, 0.299, 0.7426], ["O", 0.7266, 0.0453, 0.5451], ["O", 0.8424, 0.019, 0.6598], ["O", 0.5282, 0.025, 0.507], ["O", 0.6884, 0.4106, 0.7083], ["Sc", 0.1492, 0.5939, 0.9263], ["Sc", 0.3289, 0.8458, 0.9178], ["Sc", 0.9887, 0.0329, 0.6287], ["O", 0.2051, 0.7476, 0.9164], ["O", 0.463, 0.036, 0.7258], ["O", 0.1206, 0.2435, 0.7634], ["Sc", 0.1435, 0.6211, 0.5536], ["O", 0.8949, 0.308, 0.7246], ["O", 0.1343, 0.5084, 0.5943], ["O", 0.909, 0.8311, 0.7372], ["O", 0.0157, 0.619, 0.7748], ["Sc", 0.6067, 0.5556, 0.613], ["O", 0.3806, 0.0861, 0.5793], ["O", 0.1421, 0.7589, 0.7275], ["O", 0.0067, 0.1291, 0.8189], ["O", 0.3087, 0.3279, 0.5151], ["O", 0.0421, 0.9927, 0.5127], ["Mg", 0.4541, 0.8101, 0.844], ["Sc", 0.9972, 0.4833, 0.8682], ["O", 0.6645, 0.907, 0.6036], ["O", 0.256, 0.5939, 0.761], ["O", 0.629, 0.636, 0.7978], ["Mg", 0.7857, 0.3572, 0.8367], ["O", 0.0397, 0.3233, 0.8767], ["O", 0.906, 0.1652, 0.5195], ["O", 0.0349, 0.4926, 0.9224], ["O", 0.2533, 0.0491, 0.8118], ["O", 0.9156, 0.8597, 0.8823], ["Sc", 0.6375, 0.8237, 0.6529], ["O", 0.8286, 0.2172, 0.8601], ["Sc", 0.7948, 0.6368, 0.6709], ["Mg", 0.9371, 0.227, 0.9021], ["Mg", 0.2643, 0.0162, 0.6064], ["O", 0.6416, 0.3409, 0.8667], ["O", 0.6717, 0.0623, 0.8901], ["O", 0.0079, 0.3899, 0.6586], ["O", 0.4272, 0.2309, 0.843], ["O", 0.2841, 0.9655, 0.6573], ["Sc", 0.6258, 0.9102, 0.5481], ["O", 0.8162, 0.0045, 0.8266], ["Mg", 0.978, 0.3877, 0.5362], ["O", 0.119, 0.1127, 0.9801], ["O", 0.8644, 0.9086, 0.4836], ["O", 0.5086, 0.2863, 0.9429], ["Sc", 0.6584, 0.5256, 0.7528], ["O", 0.2538, 0.9685, 0.9457], ["Sc", 0.8167, 0.913, 0.777], ["O", 0.0858, 0.448, 0.8124], ["Mg", 0.3793, 0.3756, 0.8319], ["Sc", 0.877, 0.0042, 0.5331], ["O", 0.087, 0.4375, 0.7312], ["O", 0.9785, 0.7748, 0.9519], ["O", 0.5324, 0.0411, 0.65], ["O", 0.2582, 0.5398, 0.5272], ["O", 0.5202, 0.0211, 0.8182], ["Mg", 0.819, 0.0598, 0.9208], ["O", 0.4299, 0.7082, 0.8899], ["O", 0.3346, 0.3858, 0.7782], ["O", 0.4074, 0.4045, 0.8881], ["Sc", 0.0819, 0.1435, 0.5413], ["Mg", 0.3581, 0.2055, 0.5432], ["O", 0.3612, 0.9123, 0.4777], ["O", 0.7676, 0.9405, 0.9512], ["Sc", 0.3906, 0.0668, 0.8437], ["Mg", 0.8461, 0.3443, 0.9582], ["Sc", 0.3872, 0.2426, 0.9047], ["Mg", 0.572, 0.5361, 0.834], ["Mg", 0.2051, 0.9106, 0.8352], ["O", 0.3461, 0.9077, 0.8642], ["O", 0.476, 0.8593, 0.5529], ["O", 0.9769, 0.0798, 0.9061], ["O", 0.5855, 0.3994, 0.6053], ["O", 0.4341, 0.5422, 0.6481], ["Mg", 0.8321, 0.5096, 0.5936], ["O", 0.0571, 0.935, 0.8065], ["Sc", 0.6736, 0.3288, 0.6545], ["Mg", 0.8585, 0.4235, 0.6845], ["Sc", 0.3615, 0.5611, 0.8829], ["O", 0.9134, 0.3257, 0.8018], ["Mg", 0.7521, 0.5467, 0.9015], ["Sc", 0.5566, 0.9994, 0.9248], ["O", 0.8109, 0.5121, 0.7724], ["Sc", 0.6216, 0.6393, 0.5301], ["O", 0.6333, 0.6679, 0.6521], ["O", 0.263, 0.8967, 0.5663], ["O", 0.5946, 0.5571, 0.8911], ["Sc", 0.0598, 0.8028, 0.9015], ["Sc", 0.9767, 0.9901, 0.854], ["O", 0.7095, 0.2475, 0.7941], ["O", 0.7602, 0.7031, 0.9015], ["Sc", 0.3768, 0.9656, 0.5343], ["O", 0.8443, 0.4861, 0.8626], ["Sc", 0.0449, 0.2932, 0.7098], ["Sc", 0.1035, 0.9011, 0.558], ["Sc", 0.8438, 0.1578, 0.805], ["O", 0.0402, 0.5246, 0.5176], ["O", 0.1314, 0.6321, 0.9858], ["Sc", 0.5156, 0.1558, 0.6081], ["Mg", 0.1894, 0.3949, 0.77], ["O", 0.7091, 0.565, 0.567], ["Mg", 0.8673, 0.7259, 0.8566], ["O", 0.2124, 0.563, 0.8676], ["O", 0.2265, 0.1334, 0.5161], ["Sc", 0.1176, 0.603, 0.7242], ["O", 0.8218, 0.2825, 0.651], ["Sc", 0.4266, 0.9225, 0.6826], ["Mg", 0.0393, 0.5354, 0.6423], ["Mg", 0.8372, 0.8156, 0.9312], ["O", 0.7018, 0.2706, 0.5202], ["O", 0.5071, 0.2318, 0.5528], ["O", 0.1205, 0.9773, 0.7317], ["O", 0.8136, 0.7898, 0.653], ["O", 0.907, 0.3873, 0.4849], ["O", 0.6752, 0.1786, 0.6037], ["Mg", 0.053, 0.8465, 0.7608], ["O", 0.119, 0.9434, 0.8826], ["O", 0.8009, 0.2117, 0.9371], ["Sc", 0.5896, 0.7161, 0.9091], ["O", 0.5591, 0.4287, 0.7894], ["Mg", 0.7403, 0.0376, 0.6151], ["Mg", 0.6108, 0.1446, 0.5249], ["O", 0.5035, 0.6096, 0.7334], ["O", 0.0894, 0.2948, 0.5576], ["Sc", 0.0494, 0.2803, 0.821], ["O", 0.8478, 0.0722, 0.7486]]}, "structure_after_r2scan": {"lattice_angstrom": [[12.697, 0.0, 0.0], [0.0, 12.697, 0.0], [0.0, 0.0, 34.124]], "sites_fractional": [["Ga", 0.9768, 0.9716, 0.4631], ["In", 0.2499, 0.2703, 0.4689], ["Ga", 0.9866, 0.4784, 0.4661], ["In", 0.2926, 0.7844, 0.4548], ["Ga", 0.484, 0.992, 0.4609], ["In", 0.7955, 0.2613, 0.4757], ["Ga", 0.5577, 0.5125, 0.4618], ["In", 0.7579, 0.7827, 0.4701], ["Sb", 0.1123, 0.3725, 0.4173], ["Sb", 0.3858, 0.1439, 0.4209], ["Sb", 0.1149, 0.87, 0.4185], ["Sb", 0.3992, 0.6175, 0.4205], ["Sb", 0.6365, 0.3577, 0.4206], ["Sb", 0.8874, 0.124, 0.4197], ["Sb", 0.6148, 0.8765, 0.4179], ["Sb", 0.8872, 0.6363, 0.4264], ["Ga", 0.9989, 0.2472, 0.371], ["In", 0.2542, 0.0086, 0.3746], ["Ga", 0.9973, 0.7439, 0.3726], ["In", 0.2514, 0.5021, 0.3736], ["Ga", 0.506, 0.2558, 0.3719], ["In", 0.7499, 0.0031, 0.3726], ["Ga", 0.5017, 0.7495, 0.3714], ["In", 0.7558, 0.5053, 0.3763], ["Sb", 0.1164, 0.125, 0.3256], ["Sb", 0.3836, 0.375, 0.3256], ["Sb", 0.1164, 0.625, 0.3256], ["Sb", 0.3836, 0.875, 0.3256], ["Sb", 0.6164, 0.125, 0.3256], ["Sb", 0.8836, 0.375, 0.3256], ["Sb", 0.6164, 0.625, 0.3256], ["Sb", 0.8836, 0.875, 0.3256], ["Ga", 0.0, 0.0, 0.2791], ["In", 0.25, 0.25, 0.2791], ["Ga", 0.0, 0.5, 0.2791], ["In", 0.25, 0.75, 0.2791], ["Ga", 0.5, 0.0, 0.2791], ["In", 0.75, 0.25, 0.2791], ["Ga", 0.5, 0.5, 0.2791], ["In", 0.75, 0.75, 0.2791], ["Sb", 0.1164, 0.375, 0.2326], ["Sb", 0.3836, 0.125, 0.2326], ["Sb", 0.1164, 0.875, 0.2326], ["Sb", 0.3836, 0.625, 0.2326], ["Sb", 0.6164, 0.375, 0.2326], ["Sb", 0.8836, 0.125, 0.2326], ["Sb", 0.6164, 0.875, 0.2326], ["Sb", 0.8836, 0.625, 0.2326], ["Ga", 0.0, 0.25, 0.186], ["In", 0.25, 0.0, 0.186], ["Ga", 0.0, 0.75, 0.186], ["In", 0.25, 0.5, 0.186], ["Ga", 0.5, 0.25, 0.186], ["In", 0.75, 0.0, 0.186], ["Ga", 0.5, 0.75, 0.186], ["In", 0.75, 0.5, 0.186], ["Sb", 0.1164, 0.125, 0.1395], ["Sb", 0.3836, 0.375, 0.1395], ["Sb", 0.1164, 0.625, 0.1395], ["Sb", 0.3836, 0.875, 0.1395], ["Sb", 0.6164, 0.125, 0.1395], ["Sb", 0.8836, 0.375, 0.1395], ["Sb", 0.6164, 0.625, 0.1395], ["Sb", 0.8836, 0.875, 0.1395], ["Ga", 0.9973, 0.9993, 0.0925], ["In", 0.2555, 0.2473, 0.0922], ["Ga", 0.9963, 0.4972, 0.0915], ["In", 0.2535, 0.7477, 0.0915], ["Ga", 0.4941, 0.0042, 0.0931], ["In", 0.7486, 0.256, 0.0906], ["Ga", 0.4974, 0.4994, 0.0906], ["In", 0.7556, 0.7453, 0.0929], ["Sb", 0.1133, 0.3648, 0.0473], ["Sb", 0.3899, 0.1281, 0.0419], ["Sb", 0.1109, 0.8695, 0.0473], ["Sb", 0.3907, 0.6314, 0.0412], ["Sb", 0.6098, 0.3735, 0.0404], ["Sb", 0.8806, 0.1228, 0.0443], ["Sb", 0.6129, 0.874, 0.0513], ["Sb", 0.8781, 0.6206, 0.0419], ["Ga", 0.0265, 0.2156, 0.9988], ["In", 0.2321, 0.0109, 0.0041], ["Ga", 0.0253, 0.7237, 0.9991], ["In", 0.2327, 0.5099, 0.0051], ["Ga", 0.5344, 0.2154, 0.9891], ["In", 0.7231, 0.0099, 0.0033], ["Ga", 0.5165, 0.7681, 0.9952], ["In", 0.6975, 0.5483, 0.9971], ["O", 0.2032, 0.7701, 0.8097], ["O", 0.2821, 0.6893, 0.6059], ["O", 0.2256, 0.2133, 0.9128], ["O", 0.3237, 0.4237, 0.5913], ["O", 0.7448, 0.46, 0.9494], ["O", 0.5824, 0.8625, 0.8782], ["Sc", 0.1185, 0.0714, 0.7795], ["O", 0.8771, 0.3737, 0.5789], ["Sc", 0.5279, 0.1437, 0.6964], ["Sc", 0.9552, 0.462, 0.7697], ["O", 0.1712, 0.5692, 0.6728], ["O", 0.6603, 0.8914, 0.7848], ["O", 0.0215, 0.6631, 0.8642], ["Mg", 0.4437, 0.3944, 0.6266], ["O", 0.4141, 0.5386, 0.8287], ["Sc", 0.5931, 0.7462, 0.7614], ["Sc", 0.2771, 0.5475, 0.6313], ["O", 0.5122, 0.6372, 0.5748], ["O", 0.9907, 0.2954, 0.9561], ["O", 0.1041, 0.0576, 0.5895], ["O", 0.9973, 0.174, 0.6656], ["O", 0.3229, 0.8488, 0.7186], ["O", 0.4481, 0.8024, 0.7871], ["O", 0.6065, 0.6723, 0.9701], ["Mg", 0.5698, 0.2875, 0.8176], ["Mg", 0.8914, 0.8936, 0.6875], ["O", 0.5233, 0.4841, 0.5149], ["O", 0.4899, 0.2642, 0.6553], ["O", 0.7237, 0.6716, 0.728], ["Sc", 0.4089, 0.5148, 0.7709], ["Sc", 0.6526, 0.9663, 0.8415], ["O", 0.922, 0.934, 0.5811], ["O", 0.6443, 0.6232, 0.4721], ["Sc", 0.7778, 0.2465, 0.5809], ["Mg", 0.1246, 0.353, 0.9256], ["Sc", 0.4226, 0.7528, 0.5965], ["O", 0.478, 0.849, 0.9517], ["Sc", 0.1409, 0.0739, 0.9219], ["O", 0.8384, 0.7678, 0.8046], ["O", 0.569, 0.854, 0.7112], ["O", 0.0192, 0.8889, 0.6515], ["Mg", 0.5827, 0.3661, 0.5469], ["O", 0.9212, 0.631, 0.6215], ["O", 0.7568, 0.4988, 0.6424], ["Sc", 0.8632, 0.6741, 0.7594], ["Sc", 0.9705, 0.2859, 0.6195], ["Mg", 0.4906, 0.6542, 0.6806], ["Sc", 0.9351, 0.7892, 0.6132], ["O", 0.6772, 0.2014, 0.7009], ["Sc", 0.1803, 0.8873, 0.6928], ["O", 0.049, 0.767, 0.5696], ["O", 0.4685, 0.7934, 0.6488], ["Mg", 0.5149, 0.9468, 0.7664], ["Mg", 0.5529, 0.4073, 0.909], ["O", 0.8879, 0.137, 0.5923], ["O", 0.915, 0.5686, 0.703], ["Sc", 0.8332, 0.1492, 0.6959], ["Sc", 0.3009, 0.7548, 0.7634], ["O", 0.437, 0.0852, 0.9031], ["Mg", 0.379, 0.4916, 0.5372], ["O", 0.6808, 0.7853, 0.5245], ["Sc", 0.1747, 0.4324, 0.5517], ["Mg", 0.6972, 0.2181, 0.8922], ["Sc", 0.1375, 0.6285, 0.8215], ["O", 0.2399, 0.4716, 0.9457], ["O", 0.594, 0.0871, 0.9747], ["Mg", 0.7306, 0.3035, 0.7433], ["O", 0.7201, 0.0374, 0.5473], ["O", 0.8329, 0.022, 0.6599], ["O", 0.5239, 0.0278, 0.5123], ["O", 0.6878, 0.4165, 0.7083], ["Sc", 0.1487, 0.5913, 0.9272], ["Sc", 0.3245, 0.8446, 0.9181], ["Sc", 0.9766, 0.0391, 0.6288], ["O", 0.2012, 0.7471, 0.9182], ["O", 0.4567, 0.043, 0.7283], ["O", 0.1128, 0.2405, 0.7631], ["Sc", 0.1699, 0.6647, 0.567], ["O", 0.8838, 0.3022, 0.7212], ["O", 0.1306, 0.5341, 0.5959], ["O", 0.9079, 0.8305, 0.7378], ["O", 0.0168, 0.6197, 0.7756], ["Sc", 0.6171, 0.5556, 0.6132], ["O", 0.3606, 0.0944, 0.5795], ["O", 0.1413, 0.7572, 0.7266], ["O", 0.0005, 0.1287, 0.819], ["O", 0.2989, 0.3613, 0.5169], ["O", 0.0353, 0.0085, 0.5127], ["Mg", 0.4521, 0.8158, 0.8451], ["Sc", 0.9947, 0.483, 0.8684], ["O", 0.6544, 0.9046, 0.6071], ["O", 0.2578, 0.5952, 0.7631], ["O", 0.6276, 0.6364, 0.7998], ["Mg", 0.7832, 0.3589, 0.8358], ["O", 0.0369, 0.3227, 0.8767], ["O", 0.9222, 0.1925, 0.5193], ["O", 0.0326, 0.4931, 0.9226], ["O", 0.246, 0.0519, 0.8131], ["O", 0.9124, 0.8581, 0.8828], ["Sc", 0.6368, 0.8245, 0.658], ["O", 0.8257, 0.2197, 0.8595], ["Sc", 0.7954, 0.6396, 0.6718], ["Mg", 0.933, 0.2276, 0.9018], ["Mg", 0.2493, 0.0145, 0.6058], ["O", 0.637, 0.3446, 0.8661], ["O", 0.6681, 0.0638, 0.8904], ["O", 0.0002, 0.3926, 0.6582], ["O", 0.4235, 0.2313, 0.8439], ["O", 0.2799, 0.9597, 0.6555], ["Sc", 0.6183, 0.9083, 0.5509], ["O", 0.8138, 0.0051, 0.8272], ["Mg", 0.9563, 0.3512, 0.5312], ["O", 0.1145, 0.1126, 0.9805], ["O", 0.8576, 0.9191, 0.4877], ["O", 0.5068, 0.2845, 0.9434], ["Sc", 0.6589, 0.5301, 0.7533], ["O", 0.2493, 0.9679, 0.9463], ["Sc", 0.8161, 0.9117, 0.7781], ["O", 0.0839, 0.4462, 0.8128], ["Mg", 0.3702, 0.3748, 0.8337], ["Sc", 0.8718, 0.0321, 0.5364], ["O", 0.0816, 0.4341, 0.7317], ["O", 0.9756, 0.7723, 0.9522], ["O", 0.5097, 0.0466, 0.6523], ["O", 0.2517, 0.5766, 0.5313], ["O", 0.5156, 0.0168, 0.8189], ["Mg", 0.814, 0.0597, 0.9207], ["O", 0.427, 0.7109, 0.8904], ["O", 0.3301, 0.383, 0.7793], ["O", 0.4021, 0.404, 0.8897], ["Sc", 0.0824, 0.1547, 0.541], ["Mg", 0.3401, 0.2302, 0.5474], ["O", 0.3659, 0.9136, 0.479], ["O", 0.7651, 0.9396, 0.9515], ["Sc", 0.386, 0.0667, 0.8435], ["Mg", 0.8401, 0.3439, 0.9584], ["Sc", 0.384, 0.2411, 0.9053], ["Mg", 0.5718, 0.5321, 0.8344], ["Mg", 0.2008, 0.9119, 0.8354], ["O", 0.3412, 0.9094, 0.8649], ["O", 0.4642, 0.8677, 0.56], ["O", 0.9727, 0.0802, 0.9065], ["O", 0.5894, 0.399, 0.6053], ["O", 0.4327, 0.537, 0.6493], ["Mg", 0.8395, 0.5186, 0.5935], ["O", 0.0522, 0.934, 0.8069], ["Sc", 0.6614, 0.3313, 0.6577], ["Mg", 0.8521, 0.4237, 0.6825], ["Sc", 0.3644, 0.5625, 0.8827], ["O", 0.9081, 0.3268, 0.7996], ["Mg", 0.7469, 0.5461, 0.9018], ["Sc", 0.5527, 0.9985, 0.9242], ["O", 0.8083, 0.5144, 0.7741], ["Sc", 0.6197, 0.636, 0.5305], ["O", 0.6335, 0.6667, 0.6546], ["O", 0.2399, 0.9071, 0.5601], ["O", 0.5877, 0.5573, 0.8921], ["Sc", 0.0569, 0.8015, 0.9014], ["Sc", 0.9726, 0.9901, 0.8543], ["O", 0.704, 0.2459, 0.794], ["O", 0.7558, 0.7024, 0.902], ["Sc", 0.3697, 0.9708, 0.5365], ["O", 0.8414, 0.4839, 0.864], ["Sc", 0.0357, 0.2919, 0.7092], ["Sc", 0.083, 0.9144, 0.5574], ["Sc", 0.8385, 0.1571, 0.8042], ["O", 0.0571, 0.4621, 0.5132], ["O", 0.129, 0.6303, 0.9871], ["Sc", 0.4939, 0.1556, 0.6104], ["Mg", 0.185, 0.3859, 0.7695], ["O", 0.7152, 0.5671, 0.5663], ["Mg", 0.8651, 0.7243, 0.8569], ["O", 0.2139, 0.5634, 0.869], ["O", 0.2214, 0.1627, 0.5154], ["Sc", 0.1243, 0.6012, 0.7267], ["O", 0.8057, 0.2836, 0.6433], ["Sc", 0.4223, 0.9272, 0.6839], ["Mg", 0.0363, 0.5418, 0.6459], ["Mg", 0.8346, 0.8147, 0.9314], ["O", 0.6982, 0.2704, 0.5274], ["O", 0.4913, 0.2428, 0.5553], ["O", 0.1141, 0.9774, 0.7321], ["O", 0.809, 0.795, 0.6554], ["O", 0.8755, 0.3987, 0.4839], ["O", 0.6513, 0.1661, 0.6026], ["Mg", 0.053, 0.8445, 0.7611], ["O", 0.115, 0.9427, 0.8831], ["O", 0.7953, 0.212, 0.9369], ["Sc", 0.5864, 0.7168, 0.9098], ["O", 0.5586, 0.4289, 0.788], ["Mg", 0.7376, 0.0333, 0.6119], ["Mg", 0.6057, 0.1457, 0.5352], ["O", 0.5019, 0.6118, 0.7352], ["O", 0.0793, 0.296, 0.5692], ["Sc", 0.0418, 0.2804, 0.8205], ["O", 0.8415, 0.0723, 0.7478]]}, "definitions": "The barrier for holes is the channel's valence edge less the insulator's, and that for electrons is the insulator's conduction edge less the channel's. By our own rule, the glass's valence edge passes over one filled level for every 20 anions, which in oxides usually puts it 0.2 to 0.7 eV under the highest, and with nitrogen can put it further. Its conduction edge passes over up to as many empty levels that are spread over fewer than ten atoms.", "notes_on_the_results": {"caveats": ["The channel has next to no gap in this calculation, and any that the real one has would lower the barrier for electrons."]}, "run_times": ["r²SCAN and HSE06 on the channel's crystal in our DFT code (8 atoms): 296 s on 16 vCPUs (Intel Xeon).", "melt, quench and vibrations of the glass with PET-MAD, 6 runs (115 atoms): 2,374 to 2,617 s each on 4 vCPUs (AMD EPYC).", "r²SCAN relaxation of the glass in our DFT code, 6 runs (115 atoms): 91 to 563 s each on 16 vCPUs (AMD EPYC, Intel Xeon).", "levels of the glass in our DFT code, once with HSE06 and twice with dielectric-dependent PBE0, 6 runs (115 atoms): 310 to 725 s each on 16 vCPUs (AMD EPYC, Intel Xeon).", "melt and quench of the insulator on the channel with PET-MAD, 10 runs (284 atoms): 1,223 to 1,966 s each on 16 vCPUs (AMD EPYC).", "r²SCAN relaxation of the stack in our DFT code, 10 runs (284 atoms): 447 to 1,170 s each on 16 vCPUs (AMD EPYC, Intel Xeon)."]}